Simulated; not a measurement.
{"formula": "CaPdAu2Ga4", "space_group": "R-3m", "property": "Mössbauer parameters", "of": {"nucleus": "197Au"}, "method": {"name": "r²SCAN", "program": "dft", "known_error": "Those of linear gold(I) were 11 to 38% too small, and those of square-planar gold(III) up to 1.9 mm/s off, most of all where the measured one is near zero."}, "notes": ["Spin–orbit coupling is left out, which can move the gradients at and beside Au. In our tests it moved some heavy elements' by next to nothing, and Bi's in Bi₂Se₃ by over half.", "The line was fitted to shifts from −1.47 to +2.45 mm/s, so one outside that range may be further off."], "structure": {"cell": {"a": 4.342, "c": 28.558}, "sites": [["Ca", "3a", 0, 0, 0], ["Pd", "3b", 0, 0, 0.5], ["Au", "6c", 0, 0, 0.2662], ["Ga", "6c", 0, 0, 0.1375], ["Ga", "6c", 0, 0, 0.4101]], "relaxed_in": "r²SCAN", "starting_structure": "a calculated one from the Alexandria database"}, "values": {"sites": {"Au": {"isomer_shift_mm_per_s": null, "quadrupole_splitting_mm_per_s": 2.75, "Vzz_1e21_V_per_m2": 25.9, "asymmetry": 0, "Vzz_axis": "along c"}}}, "ground_state": {"method": "r²SCAN", "program": "dft", "energy_above_hull_meV_per_atom": 130, "magnetic_order": "none"}, "notes_on_the_results": {"notes": ["The parameters are for atoms at rest. Velocities are for the γ ray of 77.3 keV. The splitting has the sign of eQVzz, for the ground level's tabulated quadrupole moment Q of +547 mb (Stone, IAEA, INDC(NDS)-0833, 2021).", "At Au the isomer shift comes out as +5.66 mm/s.", "By Löwdin's projections in the DFT code, Au's d orbitals hold 9.62 electrons, and dxy + dx²−y² − (dxz + dyz)/2 − dz² is −0.09, with z along the axis of Vzz. These counts move charge from anions to cations, so they compare only between sites with like neighbours, and to about 0.03 electron. A positive imbalance makes Vzz more positive, but uneven p orbitals, which aren't counted, often outweigh it.", "The isomer shift is against a source in Pt, from the density at the nucleus by a straight line that is fitted to the measured shifts of 12 sites. It misses those by nearly a fifth of their range, so the shift isn't given as a value."]}, "run_times": {"this_property": ["r²SCAN single point with electric field gradients (8 atoms, 2,700 k-points): 53 s on 4 vCPUs (Intel Xeon).", "r²SCAN single point with electric field gradients on a coarser k-mesh as a check (8 atoms, 1,350 k-points): 27 s on 4 vCPUs (Intel Xeon).", "r²SCAN single point (8 atoms, 722 k-points): 33 s on 4 vCPUs (Intel Xeon).", "Together these used 7.5 vCPU-minutes."]}}